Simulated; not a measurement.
{"formula": "MgPd4Pt2", "space_group": "C2/m", "property": "plasma frequency and Fermi velocity", "method": {"name": "r²SCAN", "program": "The DFT code and BoltzTraP2 26.3.1", "known_error": "In our tests on 28 metals, its plasma frequencies missed the measured ones by 13% in the median and were mostly too high, most of all in the magnets Fe and FeSn, at 1.7 and 2.6 times the measured."}, "notes": ["BoltzTraP2 interpolated the bands from 1403 irreducible k-points. The sums over the Fermi surface are at 300 K, without spin–orbit coupling. The plasma frequency is Drude's, unscreened. All electrons are taken to have one mean free path λ, which isn't calculated. Correlations that make electrons heavier are left out."], "structure": {"cell": {"a": 8.711, "b": 3.907, "c": 6.286, "beta": 98.99}, "sites": [["Mg", "2a", 0, 0, 0], ["Pd", "4i", 0.2868, 0, 0.8595], ["Pd", "4i", 0.4294, 0, 0.287], ["Pt", "4i", 0.1433, 0, 0.4275]], "relaxed_in": "r²SCAN", "starting_structure": "a calculated one from the Alexandria database"}, "values": {"plasma_frequency_eV": 3.45, "rms_fermi_velocity_1e5_m_per_s": 2.51, "resistivity_times_mean_free_path_1e-16_ohm_m2": 12.4, "lowest_plasma_frequency_eV": 3.11, "highest_plasma_frequency_eV": 3.8, "resistivity_times_mean_free_path_along_best_axis_1e-16_ohm_m2": 9.74, "resistivity_times_mean_free_path_along_worst_axis_1e-16_ohm_m2": 15.9}, "ground_state": {"method": "r²SCAN", "program": "dft", "energy_above_hull_meV_per_atom": 36, "magnetic_order": "none"}, "notes_on_the_results": {"notes": ["The plasma frequency is 3.80 eV along b, 3.39 at 16° from c and 3.11 at 16° from the normal to the bc plane, with a root mean square of 3.45. On their own k-mesh, these sums have 1.09 states per eV and atom at the Fermi level.", "The resistivity times λ is 9.74 × 10⁻¹⁶ Ω m² along b, 13.1 at 23° from c and 15.9 at 7° from [101], with a harmonic mean of 12.4."]}, "run_times": {"this_property": ["r²SCAN single point with band energies, 6 runs (7 atoms, 480 k-points): from 11 s (bands at 216 k-points) to 13 s (bands at 701 k-points) on 16 vCPUs (AMD EPYC), summing to 71 s.", "BoltzTraP2, band interpolation and Boltzmann transport, 3 runs (7 atoms, 7 bands): from 7 s (216 irreducible k-points) to 12 s (1,403 irreducible k-points) on 4 vCPUs (Intel Xeon), summing to 29 s.", "Together these used 21 vCPU-minutes."]}}